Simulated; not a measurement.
{"material": "amorphous Sn₀.₈Hf₀.₂O₂ on GaN", "family": "amorphous insulators on GaN and silicon carbide", "design": {"channel": "GaN", "host": "Sn", "guest": "Hf", "share": 0.2, "nitrogen": 0}, "what": "one cell of amorphous Sn₀.₈Hf₀.₂O₂", "formula": "Hf7Sn28O70", "method": "Quenched from the melt with the learned potential PET-MAD, which also gave the vibrations, and relaxed with its cell in r²SCAN (our DFT code). The gap with vibrations is from one snapshot, so its difference from the gap at rest is noisy. A gap is at Γ. It passes over one filled level for every 20 anions, and up to as many empty ones that are spread over fewer than ten atoms. The optical permittivity is from r²SCAN in VASP.", "check_against_measurements": {"summary": "Barriers for holes were compared with 18 photoemission values from three groups, mostly of simple oxides on GaN. A change of insulator within one group's values was 0.63 eV off, against 1.03 eV for predicting no change, but among the metal oxides alone it was hardly better than predicting no change. Barriers for electrons failed the same check (1.6 eV off, no better than no change), and oxynitrides, the interface's own dipole and the other properties are unchecked.", "properties": {"barrier for holes": {"bar": "missed, with an error in a change of 0.63 eV, where 0.5 was allowed and predicting no change gives 1.03", "least_change_taken_as_resolved": "0.65 eV"}}, "failed": {"barrier for electrons": "an error in a change of 1.63 eV, against a bar of 0.50 and 1.60 for predicting no change"}}, "known_limit": "Against 12 measured cases on GaN and SiC, ten of this method's conduction edges were within about 0.8 eV, as often high as low. MgO's was about 3 eV too low, and that of an oxide of Al and Ti 1.5 eV too high. So a change in the barrier for electrons between insulators was no better than predicting none.", "caveats": ["By our own rule, a cell is partly crystallised if its cations' strongest Bragg peak is over half a perfect crystal's. Glassy ones have 0.15 to 0.4 of it, and some lie between.", "The hybrid's gaps of these glasses can miss those of real films by about 2 eV either way. Silica's is 9.9 eV against a measured 8.9 (Afanas'ev and Stesmans, 2000), and MgO's barriers on GaN are 2.3 eV for holes and 0.1 for electrons, against a measured 1.2 and 2.8 (Supardan and colleagues, 2019)."], "quench_ps": 15.0, "partly_crystallised": false, "density_g_cm3": 6.382, "optical_permittivity_zz": 3.755, "gap_ev": {"r2scan": 2.174, "hse06": 3.212, "dielectric_dependent_pbe0": 4.107, "dielectric_dependent_pbe0_with_vibrations": 3.749}, "cations": {"Hf": {"anions_around": 6.429, "median_bond_angstrom": 2.126}, "Sn": {"anions_around": 5.607, "median_bond_angstrom": 2.054}}, "largest_force_left_ev_angstrom": 0.039, "structure_from_learned_potential": {"lattice_angstrom": [[11.457, 0.0, 0.0], [0.0, 11.457, 0.0], [0.0, 0.0, 11.457]], "sites_fractional": [["O", 0.7389, 0.6194, 0.5039], ["Hf", 0.5949, 0.6307, 0.6256], ["Sn", 0.3286, 0.0627, 0.7688], ["O", 0.6107, 0.0204, 0.871], ["Sn", 0.5141, 0.3695, 0.6888], ["Sn", 0.9545, 0.3703, 0.484], ["O", 0.2548, 0.8752, 0.14], ["O", 0.7809, 0.7662, 0.2126], ["O", 0.1421, 0.9112, 0.4112], ["O", 0.8344, 0.3791, 0.8708], ["O", 0.1424, 0.1298, 0.2366], ["O", 0.3617, 0.3649, 0.6004], ["O", 0.3208, 0.8326, 0.5733], ["Sn", 0.8355, 0.9163, 0.5704], ["O", 0.1335, 0.3852, 0.4764], ["Sn", 0.1394, 0.5405, 0.3771], ["Hf", 0.6749, 0.6958, 0.3528], ["Sn", 0.6495, 0.3943, 0.1674], ["Hf", 0.9006, 0.0323, 0.8883], ["Sn", 0.1588, 0.2617, 0.346], ["O", 0.9514, 0.7733, 0.5641], ["O", 0.0483, 0.0386, 0.0111], ["O", 0.0272, 0.1418, 0.8211], ["O", 0.5547, 0.7597, 0.2159], ["O", 0.2815, 0.0906, 0.9292], ["Sn", 0.7933, 0.9327, 0.2737], ["Sn", 0.1251, 0.627, 0.8416], ["O", 0.2257, 0.2102, 0.7069], ["O", 0.9375, 0.8635, 0.9514], ["Sn", 0.4568, 0.5316, 0.9251], ["O", 0.4196, 0.0549, 0.246], ["O", 0.405, 0.6165, 0.618], ["O", 0.9535, 0.2443, 0.6096], ["O", 0.335, 0.2623, 0.3635], ["O", 0.3409, 0.5017, 0.0522], ["Sn", 0.6605, 0.6799, 0.0884], ["O", 0.5611, 0.4489, 0.5313], ["Sn", 0.1437, 0.1813, 0.976], ["Sn", 0.1777, 0.7935, 0.2835], ["O", 0.9529, 0.6394, 0.7877], ["O", 0.7503, 0.6798, 0.7118], ["O", 0.9036, 0.0656, 0.2137], ["O", 0.5025, 0.3628, 0.2684], ["Sn", 0.0945, 0.8756, 0.0455], ["Sn", 0.0399, 0.0298, 0.3313], ["O", 0.5688, 0.5188, 0.767], ["O", 0.7214, 0.2479, 0.2277], ["O", 0.1561, 0.4113, 0.2507], ["O", 0.9972, 0.977, 0.6191], ["Sn", 0.8849, 0.2352, 0.1692], ["O", 0.8314, 0.4055, 0.1215], ["O", 0.6977, 0.8149, 0.9623], ["O", 0.5398, 0.2217, 0.0752], ["O", 0.327, 0.5377, 0.3893], ["O", 0.8483, 0.4352, 0.6132], ["Sn", 0.0827, 0.1263, 0.6459], ["O", 0.828, 0.9058, 0.7621], ["Sn", 0.63, 0.0738, 0.0508], ["Sn", 0.2488, 0.3759, 0.7497], ["O", 0.271, 0.2645, 0.1058], ["O", 0.5987, 0.493, 0.0303], ["O", 0.1335, 0.6361, 0.2322], ["Sn", 0.4238, 0.4007, 0.4306], ["O", 0.1296, 0.4934, 0.7242], ["O", 0.4073, 0.3755, 0.832], ["O", 0.6774, 0.5587, 0.2344], ["O", 0.5377, 0.7004, 0.4621], ["O", 0.3496, 0.795, 0.3233], ["O", 0.1588, 0.7469, 0.96], ["O", 0.6577, 0.2729, 0.6904], ["Hf", 0.1957, 0.4274, 0.077], ["Sn", 0.4109, 0.2184, 0.1985], ["Sn", 0.8315, 0.754, 0.8577], ["O", 0.8924, 0.989, 0.4144], ["O", 0.3179, 0.6124, 0.8395], ["O", 0.1062, 0.1413, 0.4677], ["O", 0.5348, 0.7647, 0.7345], ["O", 0.0333, 0.876, 0.2137], ["O", 0.4975, 0.9445, 0.0383], ["O", 0.3788, 0.897, 0.8215], ["O", 0.4686, 0.1412, 0.7017], ["O", 0.8086, 0.6266, 0.9876], ["O", 0.5096, 0.695, 0.9777], ["Sn", 0.8324, 0.299, 0.7261], ["Hf", 0.883, 0.618, 0.6062], ["Hf", 0.129, 0.8501, 0.58], ["Sn", 0.6381, 0.0936, 0.7157], ["O", 0.0663, 0.5284, 0.9883], ["O", 0.1755, 0.6954, 0.4605], ["O", 0.7387, 0.8433, 0.4238], ["O", 0.2023, 0.9933, 0.6714], ["O", 0.1688, 0.7446, 0.7162], ["O", 0.9626, 0.2841, 0.3326], ["Sn", 0.3628, 0.6983, 0.4661], ["Hf", 0.4312, 0.8943, 0.1927], ["O", 0.0216, 0.2819, 0.065], ["O", 0.7977, 0.1131, 0.0099], ["Sn", 0.5388, 0.8526, 0.8921], ["O", 0.1824, 0.3421, 0.9128], ["Sn", 0.3499, 0.7475, 0.7268], ["Sn", 0.9019, 0.4802, 0.9855], ["O", 0.972, 0.5434, 0.4524], ["O", 0.6876, 0.0081, 0.579], ["O", 0.8056, 0.1318, 0.7674], ["O", 0.6494, 0.9932, 0.2032]]}, "structure_after_r2scan": {"lattice_angstrom": [[11.543, -0.052, -0.098], [-0.052, 11.441, -0.34], [-0.098, -0.34, 11.228]], "sites_fractional": [["O", 0.7357, 0.616, 0.5008], ["Hf", 0.5926, 0.6242, 0.6261], ["Sn", 0.3328, 0.0636, 0.772], ["O", 0.6145, 0.0237, 0.8781], ["Sn", 0.5144, 0.364, 0.6922], ["Sn", 0.9579, 0.3668, 0.486], ["O", 0.2608, 0.8802, 0.1404], ["O", 0.7834, 0.7607, 0.2122], ["O", 0.1421, 0.9062, 0.4105], ["O", 0.8286, 0.3865, 0.8711], ["O", 0.1405, 0.1205, 0.2308], ["O", 0.3629, 0.3643, 0.6004], ["O", 0.3203, 0.8316, 0.5789], ["Sn", 0.8367, 0.9167, 0.5737], ["O", 0.1339, 0.3845, 0.4796], ["Sn", 0.1374, 0.5378, 0.3797], ["Hf", 0.6721, 0.6938, 0.3534], ["Sn", 0.6426, 0.3899, 0.1592], ["Hf", 0.9079, 0.0338, 0.881], ["Sn", 0.1569, 0.2588, 0.3413], ["O", 0.9501, 0.7712, 0.5617], ["O", 0.057, 0.0447, 0.0025], ["O", 0.0297, 0.1533, 0.8213], ["O", 0.5579, 0.7632, 0.2179], ["O", 0.2841, 0.1032, 0.9332], ["Sn", 0.793, 0.9284, 0.2767], ["Sn", 0.1192, 0.6262, 0.8375], ["O", 0.2302, 0.2134, 0.7106], ["O", 0.9441, 0.867, 0.9471], ["Sn", 0.4523, 0.5338, 0.9282], ["O", 0.4249, 0.0645, 0.2478], ["O", 0.4018, 0.6143, 0.6123], ["O", 0.9556, 0.2435, 0.6085], ["O", 0.3306, 0.2666, 0.3584], ["O", 0.344, 0.515, 0.0631], ["Sn", 0.6614, 0.678, 0.0861], ["O", 0.5632, 0.4429, 0.5345], ["Sn", 0.1449, 0.1959, 0.9731], ["Sn", 0.1832, 0.7878, 0.2738], ["O", 0.952, 0.6445, 0.7813], ["O", 0.7467, 0.6731, 0.7158], ["O", 0.9035, 0.0569, 0.2135], ["O", 0.5047, 0.361, 0.2696], ["Sn", 0.1025, 0.8854, 0.0396], ["Sn", 0.042, 0.0232, 0.3295], ["O", 0.5611, 0.5209, 0.7696], ["O", 0.7114, 0.2307, 0.1966], ["O", 0.1401, 0.407, 0.2519], ["O", 0.9973, 0.978, 0.6303], ["Sn", 0.8837, 0.2245, 0.16], ["O", 0.8255, 0.4004, 0.1309], ["O", 0.6993, 0.8143, 0.9665], ["O", 0.528, 0.2243, 0.064], ["O", 0.3242, 0.5343, 0.3853], ["O", 0.846, 0.4328, 0.6096], ["Sn", 0.0865, 0.1297, 0.646], ["O", 0.8243, 0.9024, 0.7629], ["Sn", 0.6371, 0.087, 0.0661], ["Sn", 0.2513, 0.3832, 0.7517], ["O", 0.2612, 0.2774, 0.1114], ["O", 0.5965, 0.4905, 0.0248], ["O", 0.1478, 0.6213, 0.2232], ["Sn", 0.4222, 0.4036, 0.4324], ["O", 0.1215, 0.4859, 0.7195], ["O", 0.4089, 0.3717, 0.837], ["O", 0.6744, 0.5549, 0.2327], ["O", 0.5364, 0.694, 0.462], ["O", 0.3522, 0.7938, 0.3207], ["O", 0.1656, 0.7475, 0.9601], ["O", 0.6578, 0.2708, 0.6929], ["Hf", 0.1944, 0.452, 0.0864], ["Sn", 0.4034, 0.2209, 0.1905], ["Sn", 0.8308, 0.7521, 0.8627], ["O", 0.8982, 0.9842, 0.4175], ["O", 0.3121, 0.6009, 0.8335], ["O", 0.109, 0.1409, 0.466], ["O", 0.5323, 0.7639, 0.7357], ["O", 0.0396, 0.8674, 0.2052], ["O", 0.5007, 0.9504, 0.044], ["O", 0.379, 0.8989, 0.8275], ["O", 0.4715, 0.138, 0.7057], ["O", 0.81, 0.6238, 0.9905], ["O", 0.5093, 0.6985, 0.9781], ["Sn", 0.8328, 0.2993, 0.7231], ["Hf", 0.8799, 0.6177, 0.6031], ["Hf", 0.1274, 0.8481, 0.5808], ["Sn", 0.6396, 0.0931, 0.7221], ["O", 0.0604, 0.5369, 0.9913], ["O", 0.1754, 0.6963, 0.4553], ["O", 0.739, 0.8431, 0.4276], ["O", 0.2024, 0.9953, 0.6724], ["O", 0.1677, 0.7417, 0.7145], ["O", 0.9562, 0.2751, 0.3306], ["Sn", 0.364, 0.7, 0.4627], ["Hf", 0.4366, 0.8993, 0.1961], ["O", 0.0123, 0.2873, 0.0591], ["O", 0.806, 0.1123, 0.0103], ["Sn", 0.5423, 0.8562, 0.8956], ["O", 0.1852, 0.3585, 0.9181], ["Sn", 0.3469, 0.7436, 0.7303], ["Sn", 0.9015, 0.4759, 0.0009], ["O", 0.9724, 0.539, 0.4512], ["O", 0.6912, 0.0107, 0.5792], ["O", 0.809, 0.1344, 0.768], ["O", 0.6523, 0.9934, 0.2098]]}, "run_times": ["r²SCAN and HSE06 on the channel's crystal in our DFT code (4 atoms): 11 s on 16 vCPUs (Intel Xeon).", "melt, quench and vibrations of the glass with PET-MAD, 6 runs (105 atoms): 2,421 to 2,535 s each on 4 vCPUs (AMD EPYC).", "r²SCAN relaxation of the glass in our DFT code, 6 runs (105 atoms): 154 to 639 s each on 16 vCPUs (AMD EPYC, Intel Xeon).", "levels of the glass in our DFT code, once with HSE06 and twice with dielectric-dependent PBE0, 6 runs (105 atoms): 308 to 719 s each on 16 vCPUs (AMD EPYC, Intel Xeon).", "melt and quench of the insulator on the channel with PET-MAD, 10 runs (297 atoms): 724 to 1,535 s each on 16 vCPUs (AMD EPYC, Intel Xeon).", "r²SCAN relaxation of the stack in our DFT code, 10 runs (387 atoms): 436 to 2,059 s each on 16 vCPUs (AMD EPYC, Intel Xeon)."]}